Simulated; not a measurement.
{"formula": "Rb4ThMo4O16", "space_group": "C2/c", "property": "doping limits", "method": {"name": "r²SCAN supercells of the charged native defects, at one k-point, corrected for their size, and set against HSE06's band edges", "program": "VASP 6.6.1, with our DFT code for the band edges and the permittivity, and pydefect 0.10.1 for the correction", "known_error": "Where two crystals' limits differed by 0.75 eV or more, the one with the lower value had reached the higher measured carrier density in 26 of 26 p-type pairs, mostly against three oxides, and 36 of 47 n-type ones, and in wide gaps the limits can be too hopeful by 0.7 eV or more."}, "notes": ["The limits are from vacancies of Rb, Th, Mo and O; the vacancy of a whole MoO₄ ion; interstitial Rb, Th, Mo and O; the antisites O on Rb, O on Th, O on Mo, Rb on O, Th on O, Th on Rb, Mo on O, Mo on Rb, Mo on Th, Rb on Th and Th on Mo. Of the sites of O, only three were calculated. Net charges are in brackets, with any spin. With its electrons paired, each is taken at its usual charges, or, if it has none, at growing charges of both signs, up to one that is too great for it, and beyond 4 only as far as its ions' full charges lead. Unpaired electrons are tried where one of those states has a level for them. A listed state needn't be the defect's stable one anywhere in the gap, and at a high charge may include carriers that the host traps beside it. No molecular ion was calculated as an interstitial. The supercell has 100 atoms, and its images lie 12.8 Å apart. There, at one mean-value k-point, away from Γ, VASP relaxed 173 defect structures with PBEsol, and then, with r²SCAN, each defect's best at each charge that it held. A relaxation stops, often at its first step in the second functional, once it is predicted to gain under 4 meV more in the first or 8 meV in the second, and that gain is counted. One that runs out of steps may have up to 50 meV left. The size correction (after Kumagai and Oba) uses a static permittivity of 7.3 to 10.3 by axis.", "A limit is the Fermi level at which the first of these native defects costs nothing, and says nothing of whether a dopant dissolves or is shallow.", "The remaining notes are on the crystal's structure and ground state.", "In a wide-gap oxide of Ti, V, Nb, Ta, Mo or W, the gap in r²SCAN is typically 0 to 15% below the measured edge of absorption, by our tests."], "structure": {"cell": {"a": 26.921, "b": 6.39, "c": 11.408, "beta": 114.05}, "sites": [["Rb", "8f", 0.1106, 0.2483, 0.2058], ["Rb", "8f", 0.2253, 0.2523, 0.6494], ["Th", "4e", 0, 0.7475, 0.25], ["Mo", "8f", 0.0509, 0.2453, 0.474], ["Mo", "8f", 0.1637, 0.2176, 0.9182], ["O", "8f", 0.0027, 0.0535, 0.381], ["O", "8f", 0.0318, 0.362, 0.5919], ["O", "8f", 0.0554, 0.4408, 0.3678], ["O", "8f", 0.0911, 0.1583, 0.8393], ["O", "8f", 0.114, 0.1328, 0.5546], ["O", "8f", 0.1806, 0.4221, 0.8389], ["O", "8f", 0.1834, 0.2852, 0.0804], ["O", "8f", 0.1976, 0.01, 0.4051]], "relaxed_in": "r²SCAN", "starting_structure": "a measured one from the Crystallography Open Database"}, "values": {"host_band_gap_eV": 5.15, "p_type_limit_above_valence_band_eV": 1.78, "n_type_limit_below_conduction_band_eV": null, "growth_for_these_limits": "the best for each doping"}, "ground_state": {"method": "r²SCAN", "program": "our DFT code", "energy_above_hull_meV_per_atom": 0, "magnetic_order": "none"}, "notes_on_the_results": {"notes": ["Aligned by the mean electrostatic potential, HSE06's valence-band top lies 0.71 eV below r²SCAN's, and its conduction-band bottom 0.37 eV above r²SCAN's, whose gap is 4.06 eV with the supercell's settings. These values leave out spin–orbit coupling, which hardly changes the ground state's gap. HSE06 can make a gap this wide too narrow, and both limits too hopeful. In our tests the limits were up to 0.7 eV too hopeful in main-group oxides and nitrides, and the gaps fell shortest in salts, while those of titanates and a tantalate were about right. The chemical potentials are bounded by the crystal's competing phases, calculated in our DFT code with r²SCAN at 0 K, and by O₂ at 1000 K and 1 bar, with free energies from CODATA and the NIST-JANAF tables. Any lower form of its own formula is ignored.", "p-type limit: 1.78 eV, counted from the valence-band top into the gap. With the Fermi level there, Th on Rb (3+) and the MoO₄ vacancy (2+) cost nothing. This is in the growth that favours p-type doping most, with chemical potentials, counted from the elements at 0 K, of −3.16 eV for Rb, −10.82 eV for Th, −5.31 eV for Mo and −1.10 eV for O, in equilibrium with O₂ gas at 1000 K and 1 bar, solid Rb₈ThMo₆O₂₄ from the Materials Project and solid Rb₂Mo₂O₇ from the Materials Project.", "In that growth, with the Fermi level at the valence-band top, the formation energies, in the order in which the donors would pin it, are −5.33 eV for Th on Rb (3+), −3.55 eV for the MoO₄ vacancy (2+), −3.14 eV for the O vacancy (2+), −5.41 eV for Mo on Rb (4+, spin 1/2), −6.41 eV for Mo on Rb (5+), −2.19 eV for Mo on Th (2+), −3.14 eV for Rb on O (3+), −1.70 eV for Th on Rb (2+, spin 1/2), −0.78 eV for interstitial Rb (+), −1.33 eV for Rb on O (2+, spin 1/2), −3.69 eV for Mo on O (6+), −4.01 eV for Mo on O (7+, spin 1/2), −1.85 eV for Mo on O (5+, spin 1/2), −0.01 eV for Mo on Th (+, spin 1/2), 0.08 eV for the O vacancy (+, spin 1/2), 0.63 eV for Mo on O (4+), 2.16 eV for O on Rb (3+), 2.41 eV for Mo on O (3+, spin 1/2), 1.78 eV for O on Rb (2+, spin 1/2), 6.24 eV for O on Th (4+), 5.88 eV for O on Th (3+, spin 1/2), 2.77 eV for O on Rb (+), 5.69 eV for Mo on O (2+, spin 1), 5.90 eV for O on Mo (2+), 3.03 eV for Rb on O (+), 6.11 eV for O on Th (2+, spin 1), 6.81 eV for O on Mo (+, spin 1/2), 6.87 eV for O on Th (+, spin 1/2) and 8.67 eV for Mo on O (+, spin 1/2). Where a defect costs more at a greater charge, by these energies it never takes that charge with the Fermi level in the gap. For interstitial Th (4+), interstitial Mo (6+), a lower form of Rb on O (3+), Th on O (2+), Th on O (4+), Th on O (6+), a lower form of Mo on O (2+, spin 1) and Mo on O (8+) there is only a rough estimate from PBEsol, by which each would pin the Fermi level later. Th on Rb (3+) has 8 O at 2.29 to 2.67 Å, where Rb had 8 O at 2.82 to 3.18 Å, and lies 0.3 Å off the site, and 2 O atoms have moved 0.8 to 1.1 Å towards the defect's site.", "n-type limit: not settled, since a calculation gave no energy for the Mo vacancy (6−), which might pin first. The structures that did settle put it at 0.78 eV or more, counted from the conduction-band bottom into the gap. With the Fermi level at that value, the Rb vacancy (−) costs nothing. This is with chemical potentials, counted from the elements at 0 K, of −2.35 eV for Rb, −7.59 eV for Th, −1.34 eV for Mo and −2.50 eV for O, in equilibrium with solid Rb₈ThMo₆O₂₄ from the Materials Project, solid MoO₂ from the Materials Project and solid ThO₂ from the Materials Project.", "In that growth, with the Fermi level at the conduction-band bottom, the formation energies, in the order in which the acceptors would pin it, are −0.78 eV for the Rb vacancy (−), −1.95 eV for Rb on Th (3−), −0.97 eV for interstitial O (2−), −1.31 eV for the Th vacancy (4−), 1.28 eV for O on Th (5−, spin 1/2), 0.84 eV for Th on Mo (3−, spin 1/2), 0.88 eV for Th on Mo (2−), 1.62 eV for the Th vacancy (3−, spin 1/2), 2.97 eV for O on Th (4−), 2.11 eV for Rb on Th (2−, spin 1/2), 7.41 eV for O on Mo (7−, spin 1/2), 1.32 eV for interstitial O (−, spin 1/2), 4.53 eV for O on Th (3−, spin 1/2), 3.64 eV for O on Rb (2−, spin 1/2), 6.39 eV for O on Mo (3−, spin 1/2), 2.82 eV for O on Rb (−), 11.93 eV for O on Mo (4−), 6.76 eV for O on Th (2−), 3.54 eV for Th on Mo (−, spin 1/2), 7.16 eV for Mo on O (2−), 8.72 eV for O on Mo (2−, spin 1), 6.99 eV for Mo on O (−, spin 1/2), 7.15 eV for Rb on O (−), 9.73 eV for O on Th (−, spin 1/2) and 11.57 eV for O on Mo (−, spin 3/2). Where a defect costs more at a greater charge, by these energies it never takes that charge with the Fermi level in the gap. For O on Rb (3−), a lower form of O on Th (4−), O on Th (6−), a lower form of O on Th (3−, spin 1/2), a lower form of O on Mo (4−), O on Mo (6−), Rb on O (3−) and Th on O (2−) there is only a rough estimate from PBEsol, by which each would pin the Fermi level later. Around the Rb vacancy (−), its 7 nearest O (at first 2.84 to 3.26 Å away) move about 0.1 Å outwards.", "The O vacancy (3+), the MoO₄ vacancy (3+), O on Mo (4+), O on Mo (3+) and Mo on Rb (6+) are left out, since each doesn't hold that charge here, and takes electrons from the valence band or from distant atoms. O on Mo (8−), Th on O (4−), Th on O (3−), Mo on O (4−) and Mo on O (3−) are left out, since each doesn't hold that charge here, and gives electrons to the conduction band or to distant atoms. Whether a defect holds a charge was tested only in PBEsol or r²SCAN, so a state that is left out might be held with the Fermi level between r²SCAN's band edge and HSE06's. One of the runs for each of O on Rb (3−) and O on Th (6−) gave no usable energy, so a cheaper form may have been missed. A hole or an electron in a wide orbital that is made of a band's own states is taken to move with that band's edge from r²SCAN to HSE06. The formation energies above include that change, which is 1.47 eV for Rb on O (−) and 0.71 eV for Rb on Th (2−, spin 1/2)."]}, "run_times": {"this_property": ["Our DFT code, r²SCAN single point (50 atoms, 15 k-points): 12 s on 16 vCPUs (AMD EPYC).", "Our DFT code, HSE06 single point with band energies (50 atoms, 9 k-points, bands at 4 k-points): 6.1 min on 32 vCPUs (AMD EPYC).", "Our DFT code, r²SCAN single point with band energies (50 atoms, 36 k-points, bands at 4 k-points): 22 s on 16 vCPUs (AMD EPYC).", "Our DFT code, r²SCAN DFPT Γ-point phonons, permittivity and Born charges with their ground state (50 atoms, 15 k-points, further k-points of its own for the field's response): 4.4 min on 16 vCPUs (AMD EPYC).", "pydefect, finite-size charge corrections, 227 runs: 2 to 4 s each on 4 vCPUs, summing to 9.6 min.", "Its runs, timed or not, include those on the perfect crystal, and any on an element, but not those behind its hull of competing phases."]}}